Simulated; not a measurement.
{"formula": "Ca5AgCl12", "space_group": "C2/m", "property": "Bader charges", "method": {"name": "r²SCAN+rVV10, with Bader's analysis of the density", "program": "our DFT code", "known_error": "In our tests on over 100 crystals, our DFT code's and VASP's mean charges of an element differed by 0.01 e in the median, and by about 0.3 e at most, in perchlorates, where our DFT code's match a calculation with all the electrons."}, "notes": ["Sites are numbered by element in the order of the structure's list, and are given only where an element's atoms differ by 0.05 e or more.", "A Bader charge is not an oxidation state: in a salt it's usually smaller, and in an alloy it also counts how the atoms share the space.", "Our own script averages the atoms' charges, and gives any maximum of the density on a bond between two like atoms of a non-metal or metalloid to those atoms.", "The remaining notes are on the crystal's structure and ground state.", "Without a U, the gap in r²SCAN+rVV10 of a compound with moments on an open d shell can be several times too narrow.", "r²SCAN+rVV10 can choose the wrong magnetic order, or give one to a crystal that really has none."], "caution": "The crystal's structure or ground state is in some doubt; see the notes after the results.", "structure": {"cell": {"a": 7.076, "b": 11.958, "c": 11.75, "beta": 103.52}, "sites": [["Ag", "2a", 0, 0, 0], ["Ca", "2d", 0, 0.5, 0.5], ["Ca", "4g", 0, 0.3376, 0], ["Ca", "4h", 0, 0.166, 0.5], ["Cl", "4i", 0.1227, 0, 0.3767], ["Cl", "4i", 0.2992, 0, 0.8683], ["Cl", "8j", 0.1985, 0.1541, 0.1165], ["Cl", "8j", 0.1195, 0.3321, 0.3751]], "relaxed_in": "r²SCAN+rVV10", "starting_structure": "a calculated one from the Alexandria database"}, "values": {"mean_charges_e": {"Ag": 0.87, "Ca": 1.59, "Cl": -0.74}, "charges_of_unlike_sites_e": {"Cl1": -0.79, "Cl2": -0.77, "Cl3": -0.63, "Cl4": -0.8}, "mean_basin_volumes_Å3": {"Ag": 17.1, "Ca": 13.2, "Cl": 33.0}}, "ground_state": {"method": "r²SCAN+rVV10", "program": "our DFT code", "energy_above_hull_meV_per_atom": 47, "magnetic_order": "ferromagnetic", "kind_of_order_is_decided_in_this_method": false}, "notes_on_the_results": {"notes": ["The remaining notes are on the crystal's structure and ground state.", "The magnetic order is undecided, since the lowest states are too close to rank with confidence."]}, "run_times": {"this_property": ["Our DFT code, r²SCAN+rVV10 single point with Bader charges (18 atoms, 96 k-points, spin-polarised): 70 s on 16 vCPUs (Intel Xeon)."]}}